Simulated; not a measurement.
{"formula": "TaV", "space_group": "P6_3/mmc", "property": "plasma frequency and Fermi velocity", "method": {"name": "r²SCAN", "program": "The DFT code and BoltzTraP2 26.3.1", "known_error": "In our tests on 28 metals, its plasma frequencies missed the measured ones by 13% in the median and were mostly too high, most of all in the magnets Fe and FeSn, at 1.7 and 2.6 times the measured."}, "notes": ["BoltzTraP2 interpolated the bands from 222 irreducible k-points. The sums over the Fermi surface are at 300 K, without spin–orbit coupling. The plasma frequency is Drude's, unscreened. All electrons are taken to have one mean free path λ, which isn't calculated. Correlations that make electrons heavier are left out."], "structure": {"cell": {"a": 5.143, "c": 8.269}, "sites": [["Ta", "2a", 0, 0, 0], ["Ta", "4f", "1/3", "2/3", 0.0633], ["V", "6h", 0.826, 0.652, 0.25]], "relaxed_in": "r²SCAN", "starting_structure": "a calculated one from the Open Quantum Materials Database"}, "values": {"plasma_frequency_eV": 2.12, "rms_fermi_velocity_1e5_m_per_s": 1.98, "resistivity_times_mean_free_path_1e-16_ohm_m2": 26.4, "lowest_plasma_frequency_eV": 1.92, "highest_plasma_frequency_eV": 2.21, "resistivity_times_mean_free_path_along_best_axis_1e-16_ohm_m2": 25.3, "resistivity_times_mean_free_path_along_worst_axis_1e-16_ohm_m2": 28.9}, "ground_state": {"method": "r²SCAN", "program": "dft", "energy_above_hull_meV_per_atom": 23, "magnetic_order": "none"}, "notes_on_the_results": {"notes": ["The plasma frequency is 2.21 eV in the ab plane and 1.92 along c, with a root mean square of 2.12. On their own k-mesh, these sums have 0.69 states per eV and atom at the Fermi level.", "The resistivity times λ is 25.3 × 10⁻¹⁶ Ω m² in the ab plane and 28.9 along c, with a harmonic mean of 26.4.", "The remaining notes are on the crystal's structure and ground state.", "Spin–orbit coupling takes the ground state's density of states at the Fermi level from 0.64 to 0.50 per eV per atom."]}, "run_times": {"this_property": ["r²SCAN single point with band energies (12 atoms, 320 k-points, bands at 48 k-points): 17 s on 4 vCPUs (AMD EPYC).", "r²SCAN single point with band energies, 4 runs (12 atoms, 320 k-points): from 10 s (bands at 105 k-points) to 22 s (bands at 320 k-points) on 16 vCPUs (AMD EPYC), summing to 64 s.", "BoltzTraP2, band interpolation and Boltzmann transport, 3 runs (12 atoms, 10 bands): from 5 s (48 irreducible k-points) to 5 s (222 irreducible k-points) on 4 vCPUs (AMD EPYC), summing to 15 s.", "Together these used 19 vCPU-minutes."]}}